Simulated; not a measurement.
{"formula": "K3UO2F5", "space_group": "I4_1/a", "property": "electric field gradients and quadrupole couplings", "method": {"name": "r²SCAN", "program": "dft", "known_error": "In our tests on 74 crystals, 83 quadrupole couplings of various elements lay typically 10% from the measured ones, and within 25% four times in five, though small ones can be far off."}, "notes": ["The gradients are for atoms at rest. Vzz is the tensor's principal value of largest size. A coupling is the size of eQVzz/h, for the isotope's tabulated quadrupole moment Q (Stone, IAEA, INDC(NDS)-0833, 2021). A site's number counts its element's sites in the structure's order. The gradients are calculated with harder PAW data than usual, which can change the gradients at elements other than U by about a tenth.", "Spin–orbit coupling is left out, which can move the gradients at and beside U. In our tests it moved some heavy elements' by next to nothing, and Bi's in Bi₂Se₃ by over half.", "The remaining notes are on the crystal's structure and ground state.", "Where empty 5f levels set the gap, that in r²SCAN can be far narrower than a hybrid functional's, and we haven't tested it against measurement.", "With spin–orbit coupling a gap in r²SCAN is usually too narrow, so it needn't be nearer the real one than the gap without."], "caution": "The crystal's structure or ground state is in some doubt; see the notes after the results.", "values": {"sites": {"K1": {"Vzz_1e21_V_per_m2": -2.04, "asymmetry": 0.0, "isotope": "39K", "quadrupole_coupling_size_MHz": 2.98, "highest_NQR_line_MHz": 1.49}, "K2": {"Vzz_1e21_V_per_m2": 0.7, "asymmetry": 0.0, "isotope": "39K", "quadrupole_coupling_size_MHz": 1.03, "highest_NQR_line_MHz": 0.513}, "K3": {"Vzz_1e21_V_per_m2": -1.76, "asymmetry": 0.57, "isotope": "39K", "quadrupole_coupling_size_MHz": 2.56, "highest_NQR_line_MHz": 1.35}, "U": {"Vzz_1e21_V_per_m2": 97.7, "asymmetry": 0.05, "Vzz_axis": "at right angles to c (towards a neighbouring O)"}, "O": {"Vzz_1e21_V_per_m2": 1.42, "asymmetry": 0.51, "isotope": "17O", "quadrupole_coupling_size_MHz": 0.881, "highest_NQR_line_MHz": 0.253}, "F1": {"Vzz_1e21_V_per_m2": 3.42, "asymmetry": 0.27}, "F2": {"Vzz_1e21_V_per_m2": 3.37, "asymmetry": 0.18}, "F3": {"Vzz_1e21_V_per_m2": 3.33, "asymmetry": 0.52}}}, "structure": {"origin_choice": 2, "cell": {"a": 9.123, "c": 18.076}, "sites": [["K", "4a", 0, 0.25, 0.125], ["K", "4b", 0, 0.25, 0.625], ["K", "16f", 0.2127, 0.0144, 0.4861], ["U", "8e", 0, 0.25, 0.3534], ["O", "16f", 0.0479, 0.444, 0.8971], ["F", "8e", 0, 0.25, 0.4799], ["F", "16f", 0.019, 0.3951, 0.253], ["F", "16f", 0.0587, 0.4801, 0.3932]], "relaxed_in": "r²SCAN", "starting_structure": "a measured one from the Crystallography Open Database"}, "ground_state": {"method": "r²SCAN", "program": "dft", "energy_above_hull_meV_per_atom": 0, "magnetic_order": "none"}, "notes_on_the_results": {"notes": ["Among the atoms of U, Vzz lies along 2 different directions.", "The remaining notes are on the crystal's structure and ground state.", "The ground state's band edges weren't searched for again with spin–orbit coupling, so its gap with that may be too wide."]}, "run_times": {"this_property": ["r²SCAN single point with electric field gradients (44 atoms, 4×4×4 k-mesh, 800 eV cutoff): 79 s on 16 vCPUs (AMD EPYC)."]}}